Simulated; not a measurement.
{"formula": "InNb2F11", "space_group": "Ibam", "property": "band gap under pressure", "method": {"name": "r²SCAN, from cells of slightly less and more volume with the shape and atoms relaxed, at 0 K", "program": "dft", "known_error": "In our tests of r²SCAN on nine mostly stiff crystals without moments, the gap's dE/d ln V was on average 1.0 eV from the measured one and its dE/dP 7 meV per GPa, though a soft crystal's error per GPa can be many times that."}, "notes": ["The remaining notes are on the crystal's structure and ground state.", "The gap of a halide in r²SCAN is typically 25 to 35% too narrow, by our tests."], "caution": "Some of these results are doubtful; see the notes after them.", "structure": {"cell": {"a": 7.96, "b": 10.23, "c": 12.446}, "sites": [["In", "4a", 0, 0, 0.25], ["Nb", "8j", 0.1107, 0.3153, 0], ["F", "4d", 0.5, 0, 0], ["F", "8j", 0.1316, 0.7094, 0], ["F", "16k", 0.1007, 0.1825, 0.1058], ["F", "16k", 0.2351, 0.4018, 0.1074]], "relaxed_in": "r²SCAN", "starting_structure": "a calculated one from the Alexandria database"}, "values": {"gap_slope_with_pressure_meV_per_GPa": -604, "gap_slope_with_log_volume_eV": 9.76, "least_direct_gap_slope_with_log_volume_eV": 9.58, "hydrostatic_bulk_modulus_GPa": 16.1}, "ground_state": {"method": "r²SCAN", "program": "dft", "energy_above_hull_meV_per_atom": 40, "band_gap_eV": 2.59, "magnetic_order": "none"}, "notes_on_the_results": {"notes": ["With 2% less and more volume (steps of 0.02 in ln V), and the shape and atoms relaxed, the pressure changes by +0.34 and −0.31 GPa, which is a bulk modulus of 16.1 GPa. Each 1% of volume changes a by 0.16%, b by 0.08% and c by 0.76%.", "The r²SCAN gap changes by −196 meV when squeezed and by +195 meV when stretched, so dE/d ln V is 9.76 eV and dE/dP is −604.2 meV per GPa.", "The least direct gap changes by −192 meV when squeezed and by +191 meV when stretched, so its dE/d ln V is 9.58 eV and its dE/dP is −593.1 meV per GPa.", "Its elastic constants didn't settle whether the structure is mechanically stable, and these results are for it with its symmetry kept."]}, "run_times": {"this_property": ["r²SCAN relaxation in a fixed cell, 8 runs (28 atoms, 75 k-points): from 9 s (2 steps) to 58 s (6 steps) on 16 vCPUs, summing to 3.4 min.", "r²SCAN single point with band energies, 3 runs (28 atoms, 3×3×3 k-mesh, bands at 40 k-points): 8 to 18 s each on 16 vCPUs, summing to 39 s.", "Together these used 65 vCPU-minutes."]}}